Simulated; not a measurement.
{"formula": "Mg2Ag7", "space_group": "Cmcm", "property": "optical response and colour of a metal", "method": {"name": "r²SCAN", "program": "dft", "known_error": "In our tests on 21 metals, its reflectance near 633 nm missed the measured one by 4 percentage points in the median, but by 19 to 28 in copper, TiN and AuAl₂, and in an earlier test by 38 in VN."}, "notes": ["The spectrum is that of independent particles, without local fields or spin–orbit coupling. The free electrons' damping isn't calculated, but taken as 0.1 eV. The transitions between bands are smeared by 0.1 eV, and their lifetimes, which would smooth peaks and dips, are left out.", "A reflectance is a flat surface's at normal incidence, and the colour is that of its mirror reflection in daylight. They and ε are means over polarisations. The film is free-standing and has that mean ε, and the sunlight is AM1.5G. The sphere is far smaller than the wavelength, and a value for a range is a mean over photon energy.", "r²SCAN puts the filled d bands of Ag too high, so any transitions from them begin too low, in a true metal by some tenths of an eV.", "The lowest plasmon is taken as the first energy at which ε₁ rises through zero with an ε₂ under 2, or under 5 if that zero is sharp. The strongest peak of energy loss can lie far higher."], "values": {"unscreened_plasma_energy_of_free_electrons_eV": 7.56, "least_unscreened_plasma_energy_over_polarisations_eV": 7.31, "polarisation_of_plasmon_and_onset": "none, as they are those of the mean ε", "lowest_plasmon_eV": 7.2, "interband_onset_eV": null, "reflectance_percent": {"450 nm": 83, "550 nm": 91, "633 nm": 91, "650 nm": 91}, "permittivity_at_633_nm": {"ε1": -20, "ε2": 4.6}, "interband_ε2": {"0.5 eV": 73, "0.75 eV": 38, "1 eV": 24, "1.25 eV": 14, "1.5 eV": 8.0, "2 eV": 3.6, "3 eV": 2.0, "5 eV": 3.2}, "plasmonic_quality_−ε1/ε2_at_633_nm": 4.4, "colour_CIELAB": {"L*": 96, "a*": -2, "b*": 5, "C*": 6}, "sunlight_absorbed_by_an_opaque_piece_percent": 12, "daylight_through_a_10_nm_film_percent": 46, "width_of_hyperbolic_range_eV": 0.0, "absorption_of_a_small_sphere_in_water_um2_per_um3": {"400 to 700 nm": 35, "700 to 1350 nm": 1.1}, "mean_interband_ε2_from_800_to_2500_nm": 27}, "structure": {"cell": {"a": 8.785, "b": 5.024, "c": 14.262}, "sites": [["Mg", "8f", 0, 0.1862, 0.088], ["Ag", "4c", 0, 0.5196, 0.25], ["Ag", "8g", 0.1684, 0.0139, 0.25], ["Ag", "16h", 0.1653, 0.3181, 0.5819]], "relaxed_in": "r²SCAN", "starting_structure": "a guess, made by putting other elements into another crystal's structure, and relaxing or resizing it with learned potentials"}, "ground_state": {"method": "r²SCAN", "program": "dft", "energy_above_hull_meV_per_atom": 14, "magnetic_order": "none"}, "notes_on_the_results": {"notes": ["The free electrons' plasma energy is 7.56 eV (7.5 along a, 7.3 along b and 7.8 along c). With the transitions between bands, the lowest plasmon lies at 7.20 eV, where the mean ε₁ rises through zero and ε₂, with the free electrons' part, is 1.8. By axis, the lowest plasmons are: 7.32 eV along a, 7.25 eV along b and 7.05 eV along c.", "Up to 8 eV, the mean ε₂ of the transitions between bands has a local peak of 5.1 at 3.6 eV. It is already over 1 at 0.3 eV, the lowest energy that is looked at, so no onset is given. A clear window, in which it stays under 1 just above the plasmon, is looked for only where the plasmon lies under 5 eV.", "Between 0.5 and 5 eV, a small sphere of it in water absorbs with its most prominent peak at 3.04 eV, where its cross-section for each volume is 178 μm² per μm³ and ε is −3.6 + 1.2i for the polarisation that absorbs most. The sphere's plasmon needs ε₁ near −3.5 and a small ε₂.", "From 7.05 eV to 7.32 eV, ε₁ is negative for one polarisation and positive for another. But to count as hyperbolic it has to be larger in size than ε₂ in both, and no such range is 0.05 eV wide. Within that stretch it comes nearest at 7.18 eV, where ε is −0.12 + 1.9i along a, −0.06 + 1.7i along b and 0.13 + 1.9i along c."]}, "run_times": {"this_property": ["r²SCAN single point with independent-particle optics (18 atoms, 225 k-points, 250 bands, k·p interpolation between the k-points): 3.2 min on 16 vCPUs (Intel Xeon)."]}}